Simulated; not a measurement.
{"formula": "Sr6Au5", "space_group": "Immm", "property": "electric field gradients and quadrupole couplings", "method": {"name": "r²SCAN", "program": "dft", "known_error": "These runs use's own PAW data, which differ from the ground state's."}, "notes": ["The gradients are for atoms at rest. Vzz is the tensor's principal value of largest size. A coupling is the size of eQVzz/h, for the isotope's tabulated quadrupole moment Q (Stone, IAEA, INDC(NDS)-0833, 2021). A site's number counts its element's sites in the structure's order.", "Spin–orbit coupling is left out, which can move the gradients at and beside Au. In our tests it moved some heavy elements' by next to nothing, and Bi's in Bi₂Se₃ by over half."], "caution": "Some of these results are doubtful; see the notes after them.", "structure": {"cell": {"a": 5.365, "b": 7.631, "c": 16.172}, "sites": [["Sr", "4g", 0, 0.2449, 0], ["Sr", "8l", 0, 0.2527, 0.3316], ["Au", "2b", 0, 0.5, 0.5], ["Au", "4i", 0, 0, 0.1671], ["Au", "4j", 0.5, 0, 0.3372]], "relaxed_in": "r²SCAN", "starting_structure": "a calculated one from the Alexandria database"}, "values": {"sites": {"Sr1": {"Vzz_1e21_V_per_m2": -2.33, "asymmetry": 0.99, "isotope": "87Sr", "quadrupole_coupling_size_MHz": 17.2, "highest_NQR_line_MHz": 2.63}, "Sr2": {"Vzz_1e21_V_per_m2": 2.71, "asymmetry": 0.07, "isotope": "87Sr", "quadrupole_coupling_size_MHz": 20.0, "highest_NQR_line_MHz": 3.33}, "Au1": {"Vzz_1e21_V_per_m2": 3.8, "asymmetry": 0.89, "Vzz_axis": "along b", "isotope": "197Au", "quadrupole_coupling_size_MHz": 50.2, "highest_NQR_line_MHz": 28.3}, "Au2": {"Vzz_1e21_V_per_m2": 1.1, "asymmetry": 0.14, "Vzz_axis": "along b", "isotope": "197Au", "quadrupole_coupling_size_MHz": 14.6, "highest_NQR_line_MHz": 7.31}, "Au3": {"Vzz_1e21_V_per_m2": -2.97, "asymmetry": 0.35, "Vzz_axis": "along b", "isotope": "197Au", "quadrupole_coupling_size_MHz": 39.3, "highest_NQR_line_MHz": 20.0}}}, "ground_state": {"method": "r²SCAN", "program": "dft", "energy_above_hull_meV_per_atom": 62, "magnetic_order": "none"}, "notes_on_the_results": {"notes": ["At Au1, a coarser mesh of k-points changes the gradient by 16%.", "At Au2, a coarser mesh of k-points changes the gradient by 18%.", "At Au3, a coarser mesh of k-points changes the gradient by 6%.", "By Löwdin's projections in the DFT code, Au1's d orbitals hold 9.70 electrons, and dxy + dx²−y² − (dxz + dyz)/2 − dz² is +0.01, with z along the axis of Vzz; Au2's d orbitals hold 9.70 electrons, and dxy + dx²−y² − (dxz + dyz)/2 − dz² is 0.00, with z along the axis of Vzz; Au3's d orbitals hold 9.71 electrons, and dxy + dx²−y² − (dxz + dyz)/2 − dz² is 0.00, with z along the axis of Vzz. These counts move charge from anions to cations, so they compare only between sites with like neighbours, and to about 0.03 electron. A positive imbalance makes Vzz more positive, but uneven p orbitals, which aren't counted, often outweigh it.", "The gradient at Au1, Au2 and Au3 is less sure than the known error says. Those of linear gold(I) were 11 to 38% too small, and those of square-planar gold(III) up to 1.9 mm/s off, most of all where the measured one is near zero.", "At Sr1 and Sr2, a coarser mesh of k-points may change the gradient by up to a quarter, or by 0.04 × 10²¹ V/m² where it is small.", "Where the asymmetry is near 1, Vzz's sign and axis say little."]}, "run_times": {"this_property": ["r²SCAN single point with electric field gradients (11 atoms, 560 k-points): 70 s on 4 vCPUs (Intel Xeon).", "r²SCAN single point with electric field gradients on a coarser k-mesh as a check (11 atoms, 243 k-points): 26 s on 4 vCPUs (Intel Xeon).", "r²SCAN single point (11 atoms, 243 k-points): 73 s on 4 vCPUs (Intel Xeon).", "Together these used 11 vCPU-minutes."]}}